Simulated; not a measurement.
{"title": "On chlorinated monoclinic HfO₂(-111), with 9.2 Cl per nm², one Hf atom takes 3 CH₃COO in exchange for the surface's halide", "sort": "ligand exchange", "process": "A model of a step in thermal atomic layer etching. Materials and reagents are varied systematically, so this pair needn't be a known or workable etch.", "surface": "chlorinated monoclinic HfO₂(-111), with 9.2 Cl per nm². The reacting atom is one of the top Hf atoms, chosen for its bonds to Cl. As prepared it has 4 O and 3 Cl as neighbours, of which no Cl is terminal. But the starting surface here is a rebuilt form that a search found, 0.76 eV below the prepared one in r²SCAN+rVV10, in which the Hf atom has already come out onto the surface, 3.2 Å from its site, and has 5 Cl and 1 O as neighbours. Some O and Cl have also changed sites.", "notation": "Each energy is that of its equation's right side less the left, so it's negative where energy is released. What isn't in square brackets is a gas.", "series": [{"series": "On chlorinated monoclinic HfO₂(-111), with 9.2 Cl per nm², one Hf atom takes 3 of an anionic ligand in exchange for the surface's halide", "what_changes": "the ligand", "here": "CH₃COO"}, {"series": "On chlorinated monoclinic HfO₂(-111), with 9.2 Cl per nm², one Hf atom takes one CH₃COO after another", "what_changes": "their number", "here": 3}], "method": {"slab": "The slab was cut from the bulk crystal, with 3 trilayers, of which the lowest is held. Some of the top layer's O were each exchanged for two Cl, at places that were sought with the learned potential PET-MAD and ranked in r²SCAN+rVV10. Its back has the same ending, which is held too. For this record DFT relaxed all but the 42 held atoms of the slab's 120 (Hf₃₆O₆₀Cl₂₄), in a periodic cell of 11.87 by 12.09 Å at 114° (1.31 nm²) that is 30 Å high.", "dft": "Plane-wave PAW DFT in our DFT code, with a cutoff of 570 eV (around which the plane waves fade out), the Γ point alone, Gaussian smearing of 0.02 eV and a dipole correction. Each gas is one molecule in a box, at the same cutoff. Structures were converged on r²SCAN+rVV10's own forces, to 0.03 eV/Å unless a doubt says otherwise, by our optimiser, in which a learned potential only chooses the next point. Each energy is then a single point with a search for lower electronic states, magnetic ones included. The values in HSE06-D3(BJ), rev-vdW-DF2, RPBE and ωB97M-V are such single points on r²SCAN+rVV10's structures, and not those methods' own minima or saddles. RPBE has no dispersion term, so can put a state that dispersion binds, as it does a large adsorbed molecule, far too high. The values on a finer k-mesh are single points on the same structures.", "search": "Each changed surface was searched with the potential PET-MAD-S 1.6, learned from r²SCAN without spin, with D3(BJ) added, in 288 to 576 relaxations from random starts, short hot dynamics, ligands placed anew and hops of anions. Only forms in which every ligand is whole and bonded to the reacting atom, and no other metal atom has moved by over 1.6 Å, were counted. Those counts include a deeper search, from new starts and with more moves of anions, for the starting surface, the surface with 2 CH₃COO on its Hf atom and 2 Cl fewer, the surface with 3 CH₃COO on its Hf atom and 3 Cl fewer and the surface without its Hf atom and 4 Cl. The prepared surface stays the start unless DFT puts another form over 0.1 eV lower. The vacancy was also searched without the limit on moves, which gained 0.1 eV at most. More starts were then made from these states' forms and their relatives' (with other ligands, or more or fewer, on this slab or a like one), and most were first relaxed and ranked with a second learned potential. Such a start led DFT to the given form of [the starting surface], [the surface with 2 CH₃COO on its Hf atom and 2 Cl fewer] and [the surface with 3 CH₃COO on its Hf atom and 3 Cl fewer]. This record's counts and times leave out that ranking, and the starts that weren't kept. Molecules' shapes and spins were searched with the learned potential OrbMol-v2. DFT relaxed the lowest one or few of each, and its own lowest is given. A lower form may exist."}, "known_errors": ["This sort missed our check against the temperatures at which chlorosilanes and TiCl₄ begin to etch fluoride powders, which tests only an order. Over 17 cases, the energy of an atom's whole removal from one flat face in r²SCAN+rVV10 put 28 of 38 like pairs (74%) in the measured order, where the mark was 75% and chance gives 50%. Those cases rest on seven slabs, and no other ligand or sort of surface was tested.", "A search with twice the effort and another seed led DFT to a form of one of the changed surfaces over 0.1 eV lower in 11 of 46 repeated cases (by up to 1.33 eV). Those repeats were made without any deeper search. On halides, slabs with 1.5 to 2.1 times the atoms changed 12 cases' energies by 0.076 eV on average (2.1% of their mean size), and by at most 0.22. VASP, on the same structures and where it found the same total moments, changed 26 cases' energies by 0.035 eV on average (1.3% of their mean size), and by at most 0.18. A finer k-mesh changed 24 cases' energies by 0.007 eV on average (0.2% of their mean size), and by at most 0.08.", "With two or more ligands on the atom, one search alone can miss a far lower form. ", "Molecules and crystals passed our check of the changes between like cases, against measured or tabulated enthalpies, which include the vibrations that these energies lack. r²SCAN+rVV10's mean errors, with their shares of the enthalpies' mean size, were 0.17 eV (5%) for 19 sublimations of halides, 0.10 eV (9%) for 13 gaseous dimers and adducts, 0.31 eV (33%) for 9 gas reactions that each exchange two to four F for Cl (half of it from InF₃ alone) and 0.33 eV (35%) for 4 reactions that form gaseous acetylacetonates. In the first two groups its values mostly lie above the enthalpies. On r²SCAN+rVV10's structures the four shares were 4, 8, 50 and 52% in HSE06-D3(BJ); 11, 10, 39 and 46% in rev-vdW-DF2; 43, 42, 41 and 53% in RPBE; 4, 5, 35 and 24% in ωB97M-V.", "Energies are electronic ones, extrapolated to no smearing, with no zero-point, thermal or entropy terms and no spin–orbit coupling. They hold for this slab and coverage, and the slab's size wasn't varied for this case.", "These are differences between minima. No barrier was calculated, nor any decomposition of the ligands, and each gas is the one written molecule, though some would condense or form larger ones."], "doubts": ["Its Cl are crowded, as close as about 3 Å, so taking one off also releases strain.", "Some of these results are doubtful; see the notes after them."], "values": [{"quantity": "energy to take up the last ligand from its acid", "definition": "[the surface with 2 CH₃COO on its Hf atom and 2 Cl fewer] + CH₃COOH → [the surface with 3 CH₃COO on its Hf atom and 3 Cl fewer] + HCl", "eV": {"r²SCAN+rVV10": -0.51, "HSE06-D3(BJ)": -0.27, "rev-vdW-DF2": -0.33, "RPBE": 0.42, "ωB97M-V": -0.63, "r²SCAN+rVV10 on a finer k-mesh": -0.5}, "agreement": "The 4 methods with dispersion agree on the sign, and span 0.36 eV, or 71% of r²SCAN+rVV10's value. RPBE, without dispersion, has the opposite sign to r²SCAN+rVV10."}, {"quantity": "energy for the atom to leave with its ligands", "definition": "[the surface with 3 CH₃COO on its Hf atom and 3 Cl fewer] → [the surface without its Hf atom and 4 Cl] + HfCl(CH₃COO)₃", "eV": {"r²SCAN+rVV10": 3.72, "HSE06-D3(BJ)": 3.81, "rev-vdW-DF2": 3.1, "RPBE": -0.03, "ωB97M-V": 4.09, "r²SCAN+rVV10 on a finer k-mesh": 3.72}, "agreement": "The 4 methods with dispersion agree on the sign, and span 0.99 eV, or 27% of r²SCAN+rVV10's value."}, {"quantity": "energy for the atom to leave as its plain halide", "definition": "[the starting surface] → [the surface without its Hf atom and 4 Cl] + HfCl₄", "eV": {"r²SCAN+rVV10": 2.27, "HSE06-D3(BJ)": 2.53, "rev-vdW-DF2": 1.85, "RPBE": 0.02, "ωB97M-V": 2.51, "r²SCAN+rVV10 on a finer k-mesh": 2.28}, "agreement": "The 4 methods with dispersion agree on the sign, and span 0.68 eV, or 30% of r²SCAN+rVV10's value."}, {"quantity": "energy of the whole removal from this site", "definition": "[the starting surface] + 3 CH₃COOH → [the surface without its Hf atom and 4 Cl] + HfCl(CH₃COO)₃ + 3 HCl", "eV": {"r²SCAN+rVV10": 1.81, "HSE06-D3(BJ)": 2.35, "rev-vdW-DF2": 1.56, "ωB97M-V": 1.97, "r²SCAN+rVV10 on a finer k-mesh": 1.82}}], "notes": ["With 2 CH₃COO, 1 of the surface's own O has changed site. That state's energy includes this, on which the methods can differ much.", "With 2 CH₃COO, the Hf atom has moved 4.1 Å from its place in the rebuilt surface.", "With 3 CH₃COO, 1 of the surface's own O has changed site. That state's energy includes this, on which the methods can differ much.", "With 3 CH₃COO, the Hf atom has moved 4.1 Å from its place in the rebuilt surface.", "Around the vacancy, 1 of the surface's own O has changed site. That state's energy includes this, on which the methods can differ much."], "states": {"about": "All of these are r²SCAN+rVV10's, unless a key names another method. An atom's number is its place in the cell, and a bonded neighbour is any atom within about 1.3 times the sum of the covalent radii. A slab's gap and edges are those of the whole thin slab at its k-points, surface states and underside included, so they aren't the material's own. Where a molecule has no bound empty level, its LUMO is a state of its box. The dipole is the whole cell's, and is positive where its positive end is on top. Numbers differ from state to state. Positions are those of the reacting atom, its ligands and their bonded neighbours, or of the atoms around a vacancy, with the vacuum along +z.", "each": [{"state": "the starting surface", "formula": "Hf₃₆O₆₀Cl₂₄", "other_starts_relaxed_by_dft_lie_higher_by_eV": [0.72, 0.72, 0.75, 0.76], "bonded_neighbours_Å": {"Hf107": "O104 2.06, Cl109 2.29, Cl110 2.34, Cl120 2.50, Cl114 2.52, Cl116 2.86"}, "bonds_that_tie_it_to_the_surface_Å": {"Hf107": [2.06, 2.5, 2.52, 2.86]}, "bader_charges_e": {"Hf107": 2.5}, "gap_eV": {"r²SCAN+rVV10": 3.55, "HSE06-D3(BJ)": 4.51}, "band_edges_from_the_vacuum_eV": {"r²SCAN+rVV10": {"highest_filled": -7.9, "lowest_empty": -4.36}, "HSE06-D3(BJ)": {"highest_filled": -8.5, "lowest_empty": -4.0}}, "dipole_e_Å": -0.1, "positions_Å": "O104 6.71 9.08 15.71; Hf107 6.29 8.54 17.65; Cl109 7.94 8.76 19.23; Cl110 4.61 7.65 19.00; Cl114 7.03 6.25 16.92; Cl116 3.93 8.69 16.04; Cl120 5.54 10.93 17.63"}, {"state": "the surface with 2 CH₃COO on its Hf atom and 2 Cl fewer", "formula": "Hf₃₆C₄H₆O₆₄Cl₂₂", "other_starts_relaxed_by_dft_lie_higher_by_eV": [0.51, 0.51, 0.59, 1.09, 1.17, 1.26, 1.26], "bonded_neighbours_Å": {"Hf107": "O97 2.02, O122 2.10, O129 2.36, Cl117 2.36, Cl115 2.39, Cl110 2.57"}, "bonds_that_tie_it_to_the_surface_Å": {"Hf107": [2.02, 2.57]}, "ligands'_bonds_to_metal_atoms_Å": ["CH₃COO: O119–Hf89 2.07, O122–Hf107 2.10", "CH₃COO: O126–Hf102 2.15, O129–Hf95 2.34, O129–Hf107 2.36"], "rise_from_its_starting_place_Å": 0.14, "bader_charges_e": {"Hf107": 2.59, "O119": -1.31, "O122": -1.27, "O126": -1.28, "O129": -1.3, "sum over the ligands": -1.42}, "gap_eV": {"r²SCAN+rVV10": 3.63, "HSE06-D3(BJ)": 4.61}, "dipole_e_Å": 0.54}, {"state": "the surface with 3 CH₃COO on its Hf atom and 3 Cl fewer", "formula": "Hf₃₆C₆H₉O₆₆Cl₂₁", "other_starts_relaxed_by_dft_lie_higher_by_eV": [0.24, 0.46, 0.67, 1.63, 1.63, 1.73, 1.74], "bonded_neighbours_Å": {"Hf107": "O97 2.06, O121 2.12, O135 2.31, O128 2.32, Cl117 2.39, Cl115 2.44, Cl110 2.61"}, "bonds_that_tie_it_to_the_surface_Å": {"Hf107": [2.06, 2.61]}, "ligands'_bonds_to_metal_atoms_Å": ["CH₃COO: O118–Hf89 2.08, O121–Hf107 2.12", "CH₃COO: O125–Hf88 2.24, O125–Hf101 2.18, O128–Hf107 2.32", "CH₃COO: O132–Hf102 2.15, O135–Hf95 2.39, O135–Hf107 2.31"], "rise_from_its_starting_place_Å": 0.17, "bader_charges_e": {"Hf107": 2.65, "O118": -1.31, "O121": -1.28, "O125": -1.32, "O128": -1.28, "O132": -1.28, "O135": -1.29, "sum over the ligands": -2.15}, "gap_eV": {"r²SCAN+rVV10": 3.5, "HSE06-D3(BJ)": 4.48}, "band_edges_from_the_vacuum_eV": {"r²SCAN+rVV10": {"highest_filled": -6.99, "lowest_empty": -3.49}, "HSE06-D3(BJ)": {"highest_filled": -7.59, "lowest_empty": -3.11}}, "dipole_e_Å": 0.53, "positions_Å": "Hf88 2.15 9.04 14.37; Hf89 7.81 5.37 14.57; Hf95 1.97 5.71 14.70; O97 3.64 5.03 15.78; Hf101 5.23 10.70 14.77; Hf102 -1.07 6.91 14.90; Hf107 3.68 5.38 17.82; Cl110 5.21 3.29 17.43; Cl115 3.25 6.76 19.77; Cl117 2.54 3.63 18.97; O118 6.95 5.88 16.39; C119 6.80 6.07 17.63; C120 7.98 6.38 18.48; O121 5.65 6.07 18.16; H122 7.84 5.99 19.48; H123 8.89 5.99 18.02; H124 8.08 7.47 18.55; O125 3.82 9.40 15.82; C126 3.91 8.65 16.91; C127 4.26 9.35 18.17; O128 3.60 7.46 16.81; H129 3.33 9.47 18.73; H130 4.91 8.72 18.79; H131 4.70 10.32 17.98; O132 -0.48 6.78 16.96; C133 0.45 6.25 17.61; C134 0.18 6.01 19.06; O135 1.56 5.91 17.04; H136 -0.03 6.98 19.53; H137 -0.74 5.42 19.11; H138 0.98 5.51 19.58"}, {"state": "CH₃COOH", "formula": "C₂H₄O₂", "bonded_neighbours_Å": {"H1": "O2 0.97"}, "bader_charges_e": {"H1": 0.59, "O5": -1.23}}, {"state": "HCl", "formula": "HCl", "bonded_neighbours_Å": {"H1": "Cl2 1.28"}, "bader_charges_e": {"H1": 0.29, "Cl2": -0.29}}, {"state": "the surface without its Hf atom and 4 Cl", "formula": "Hf₃₅O₆₀Cl₂₀", "other_starts_relaxed_by_dft_lie_higher_by_eV": [0.0, 0.5], "bonded_neighbours_Å": {"Cl115": "Hf94 2.48, Hf101 2.60", "O104": "Hf88 1.93, Hf101 1.98", "Hf101": "O104 1.98, O98 1.98, O77 2.00, O93 2.15, O87 2.29, Cl115 2.60", "Hf94": "O99 2.06, O85 2.11, O82 2.12, O93 2.16, O73 2.22, Cl115 2.48, Cl111 2.68", "Cl108": "Hf59 2.53, Hf89 2.55", "Cl109": "Hf95 2.54, Hf100 2.62", "Hf89": "O105 2.04, O80 2.05, O85 2.20, O83 2.25, O71 2.34, Cl114 2.38, Cl108 2.55", "Hf88": "O104 1.93, O84 2.08, O92 2.14, O79 2.20, O72 2.24, O87 2.26, Cl113 2.69"}, "gap_eV": {"r²SCAN+rVV10": 3.48, "HSE06-D3(BJ)": 4.45}, "positions_Å": "Hf88 2.24 9.04 14.48; Hf89 7.80 5.41 14.71; Hf94 8.46 9.37 14.71; Hf101 5.12 10.62 14.81; O104 3.85 9.27 15.52; Cl108 5.81 6.82 13.96; Cl109 3.71 5.14 16.27; Cl115 6.57 9.03 16.29"}, {"state": "HfCl(CH₃COO)₃", "formula": "HfC₆H₉O₆Cl", "other_starts_relaxed_by_dft_lie_higher_by_eV": [0.15], "bonded_neighbours_Å": {"Hf1": "O17 2.15, O13 2.15, O3 2.17, O6 2.19, O10 2.21, O20 2.21, Cl2 2.35, C4 2.54, C11 2.55, C18 2.55"}, "bader_charges_e": {"Hf1": 2.68, "Cl2": -0.66, "O3": -1.23, "O6": -1.25, "O10": -1.25, "O13": -1.24, "O17": -1.24, "O20": -1.25}, "homo_lumo_gap_eV": {"r²SCAN+rVV10": 5.53, "HSE06-D3(BJ)": 6.69}, "positions_Å": "Hf1 10.25 8.82 10.23; Cl2 12.15 7.86 9.23; O3 8.96 7.09 10.44; C4 8.04 7.79 10.96; C5 6.73 7.19 11.34; O6 8.26 9.04 11.12; H7 6.33 7.69 12.22; H8 6.84 6.12 11.49; H9 6.03 7.36 10.51; O10 10.79 8.14 12.26; C11 11.24 9.30 12.53; C12 11.89 9.60 13.83; O13 11.13 10.20 11.63; H14 12.97 9.53 13.69; H15 11.59 8.89 14.59; H16 11.67 10.63 14.13; O17 10.07 10.67 9.16; C18 9.39 10.14 8.22; C19 8.96 10.94 7.05; O20 9.11 8.90 8.34; H21 8.52 11.88 7.39; H22 9.85 11.19 6.46; H23 8.26 10.38 6.43"}, {"state": "HfCl₄", "formula": "HfCl₄", "bonded_neighbours_Å": {"Hf1": "Cl5 2.30, Cl4 2.30, Cl2 2.30, Cl3 2.30"}, "bader_charges_e": {"Hf1": 2.39, "Cl5": -0.6}}]}, "notes_on_the_results": {"doubts": ["In the surface with 2 CH₃COO on its Hf atom and 2 Cl fewer the ligands come within 2.8 Å of their periodic images, so its energy is that of a crowded layer.", "In the surface with 3 CH₃COO on its Hf atom and 3 Cl fewer the ligands come within 2.6 Å of their periodic images, so its energy is that of a crowded layer."]}, "run_times": ["r²SCAN+rVV10 relaxation in our DFT code, with the learned potential PET-MAD choosing the steps, 33 runs (115 to 138 atoms): 49 to 318 s each on 16 vCPUs (AMD EPYC, AMD EPYC 9755, Intel Xeon).", "r²SCAN+rVV10 single point in our DFT code, with a search for lower electronic states, 38 runs (115 to 138 atoms): 109 to 1,316 s each on 16 vCPUs (AMD EPYC, AMD EPYC 9755, Intel Xeon, Intel Xeon 6975P-C, Intel Xeon Platinum 8259CL).", "search for low forms with the learned potential PET-MAD and D3(BJ), 8 runs (115 to 138 atoms): 1,107 to 3,433 s each on 16 vCPUs (AMD EPYC, Intel Xeon).", "search for low forms with the learned potential PET-MAD and D3(BJ), 3 runs (115 to 120 atoms): 1,703 to 2,134 s each on 32 vCPUs (AMD EPYC, Intel Xeon).", "rev-vdW-DF2 single point in our DFT code, with a search for lower electronic states, 5 runs (115 to 138 atoms): 59 to 221 s each on 16 vCPUs (AMD EPYC, AMD EPYC 9755).", "RPBE single point in our DFT code, with a search for lower electronic states, 5 runs (115 to 138 atoms): 42 to 152 s each on 16 vCPUs (AMD EPYC, AMD EPYC 9755).", "HSE06-D3(BJ) single point in our DFT code, with a search for lower electronic states, 3 runs (120 to 138 atoms): 22 to 33 s each on one H100.", "ωB97M-V single point in our DFT code, with a search for lower electronic states, 3 runs (120 to 138 atoms): 77 to 95 s each on one H100.", "search for a molecule's low forms with the learned potential OrbMol-v2, 4 runs (2 to 23 atoms): 9 to 111 s each on 8 vCPUs (AMD EPYC, Intel Xeon).", "r²SCAN+rVV10 relaxation of a molecule in our DFT code, with the learned potential OrbMol-v2 choosing the steps, 5 runs (2 to 23 atoms): 13 to 61 s each on 16 vCPUs (AMD EPYC, Intel Xeon).", "r²SCAN+rVV10 single point of a molecule in our DFT code, with a search for lower electronic states, 6 runs (2 to 8 atoms): 30 to 60 s each on 8 vCPUs (AMD EPYC).", "rev-vdW-DF2 single point of a molecule in our DFT code, with a search for lower electronic states, 3 runs (2 to 8 atoms): 21 to 25 s each on 8 vCPUs (AMD EPYC).", "RPBE single point of a molecule in our DFT code, with a search for lower electronic states, 3 runs (2 to 8 atoms): 9 to 12 s each on 8 vCPUs (AMD EPYC).", "HSE06-D3(BJ) single point of a molecule in our DFT code, with a search for lower electronic states, 2 runs (2 to 8 atoms): 17 to 28 s each on 8 vCPUs (AMD EPYC).", "ωB97M-V single point of a molecule in our DFT code, with a search for lower electronic states, 2 runs (2 to 8 atoms): 60 to 117 s each on 8 vCPUs (AMD EPYC).", "HSE06-D3(BJ) single point in our DFT code, with a search for lower electronic states (115 atoms): 23 s on one H200.", "ωB97M-V single point in our DFT code, with a search for lower electronic states (115 atoms): 60 s on one H200.", "r²SCAN+rVV10 single point of a molecule in our DFT code, with a search for lower electronic states, 3 runs (23 atoms): 131 to 168 s each on 16 vCPUs (AMD EPYC 9755).", "rev-vdW-DF2 single point of a molecule in our DFT code, with a search for lower electronic states (23 atoms): 68 s on 16 vCPUs (AMD EPYC 9755).", "RPBE single point of a molecule in our DFT code, with a search for lower electronic states (23 atoms): 42 s on 16 vCPUs (AMD EPYC 9755).", "HSE06-D3(BJ) single point of a molecule in our DFT code, with a search for lower electronic states, 2 runs (5 to 23 atoms): 12 s each on one H100.", "ωB97M-V single point of a molecule in our DFT code, with a search for lower electronic states (23 atoms): 41 s on one H100.", "ωB97M-V single point of a molecule in our DFT code, with a search for lower electronic states (5 atoms): 16 s on one H200.", "HSE06-D3(BJ) single point in our DFT code, with a search for lower electronic states (115 atoms): 547 s on 16 vCPUs (AMD EPYC).", "ωB97M-V single point in our DFT code, with a search for lower electronic states (115 atoms): 2,744 s on 16 vCPUs (AMD EPYC)."]}